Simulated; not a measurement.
{"formula": "NaF", "space_group": "Fm-3m", "property": "sound speeds, the Debye temperature, and rough estimates of the thermal conductivity", "method": {"name": "Christoffel's equation for sound, starting from the crystal as relaxed in SCAN", "program": "VASP 6.6.1", "run_in": "SCAN", "by_quantity": ["Debye temperature, longitudinal speed of sound, transverse speed of sound: SCAN, from the elastic constants"], "in_general": "The elastic constants, from strained cells in the ground state's own method, give the speeds and the Debye temperature. Cahill's model gives the conductivity of a glass, and Slack's formula a rough one for the crystal, with no scattering calculated and the anharmonicity guessed from Poisson's ratio. In our test on 51 measured crystals, with r²SCAN's elastic constants, Slack's was typically off by a factor of 2.6, either way. The ground state's own program gives the stresses. Our own scripts fit the elastic constants to them, and apply the published formulas.", "as_run": ["VASP left the PAW compensation charge out of the functional (LNOAUGXC), except in each run's rough start in PBEsol.", "The strained cells have a finer grid for the orbitals than the relaxation had (PREC = Accurate)."]}, "structure": {"cell": {"a": 4.543}, "sites": [["Na", "4a", 0, 0, 0], ["F", "4b", 0.5, 0.5, 0.5]], "relaxed_in": "SCAN", "starting_structure": "a measured one from the Crystallography Open Database"}, "values": {"longitudinal_sound_speed_of_a_polycrystal_in_km/s": 6.03, "shear_sound_speed_of_a_polycrystal_in_km/s": 3.54, "Debye_mean_of_the_sound_speeds_in_km/s": 3.89, "highest_sound_speed_in_any_direction_in_km/s": 6.59, "lowest_sound_speed_in_any_direction_in_km/s": 3.14, "acoustic_impedance_of_a_polycrystal_in_MRayl": 17.6, "Debye_temperature_from_the_elastic_constants_in_K": 506, "least_lattice_thermal_conductivity_at_300_K_by_Cahill's_model_in_W/(m_K)": 1.18, "lattice_thermal_conductivity_at_300_K_by_Slack's_formula_in_W/(m_K)": 20.2}, "notes_on_the_results": {"notes": ["Sound, from the elastic constants by VASP's SCAN: in a polycrystal 6.03 km/s lengthwise and 3.54 in shear, from a bulk modulus of 57.4 GPa, a shear modulus of 36.5 GPa and a density of 2.92 g/cm³. Its acoustic impedance is 17.6 MRayl.", "The three waves' speeds in km/s are 6.59, 3.14 and 3.14 along a. Over all directions they range from 3.14 to 6.59.", "Debye temperature: 506 K, from a mean speed of 3.89 km/s, which is over the single crystal's directions and weights the slowest waves most.", "Cahill's model gives 1.18 W/(m K) at 300 K for the conductivity that its lattice would have as a glass, which is roughly the least that it could have.", "Slack's formula gives 20 W/(m K) at 300 K, for 2 atoms in the primitive cell and a Grüneisen parameter of 1.44, which is only guessed from Poisson's ratio, 0.24. No scattering of phonons was calculated.", "VASP left the PAW compensation charge out of the functional (LNOAUGXC), except in each run's rough start in PBEsol. The crystal was first relaxed again with that setting, which made its volume 2.0% larger. This calculation doesn't test the error that LNOAUGXC itself brings.", "The strained cells have a finer grid for the orbitals than the relaxation had (PREC = Accurate).", "Each strained cell's stress is from a further run on its relaxed atoms, which was restarted until that stress changed by under 0.004 GPa."]}, "run_times": {"this_calculation": ["VASP, SCAN single point for the elastic constants, 4 runs (2 atoms): from 35 s (9×9×9 k-mesh) to 6.0 min (9×9×9 k-mesh, restarted until its stress was steady) on 4 vCPUs, summing to 13 min.", "The learned potential PET-OMat, finite-difference Hessian to precondition DFT's relaxation for the elastic constants, 3 runs (2 atoms): 1 to 14 s each on 4 vCPUs, summing to 17 s.", "VASP, SCAN relaxation for the elastic constants (2 atoms, 6×6×6 k-mesh, 2 steps): 68 s on 4 vCPUs (Intel Xeon).", "VASP, SCAN relaxation in a fixed cell for the elastic constants, 2 runs (2 atoms, 9×9×9 k-mesh, 1 step): 2.3 to 2.4 min each on 4 vCPUs.", "Together these used 76 vCPU-minutes."]}}